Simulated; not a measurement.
{"formula": "Gd2Si2O7", "space_group": "P2_1/c", "property": "a calculation that gave no result", "of": {"calculation": "magnetocrystalline anisotropy", "settings": {"functional": "r2SCAN", "self-consistent": true}}, "method": {"name": "magnetocrystalline anisotropy, for the crystal as relaxed in r²SCAN", "program": "dft"}, "notes": ["The remaining notes are on the crystal's structure and ground state.", "The measured crystal that matches it was made under high pressure, and may be only metastable at normal pressure.", "A real form can lie above another if it is made at high pressure or temperature. DFT can also misrank two forms, as r²SCAN puts rutile above anatase, and hcp Co above bcc.", "The gap in r²SCAN is typically 20 to 30% too narrow, by our tests.", "r²SCAN can choose the wrong magnetic order, or give one to a crystal that really has none."], "caution": "The crystal's structure or ground state is in some doubt; see the notes after the results.", "structure": {"cell": {"a": 6.561, "b": 6.658, "c": 12.551, "beta": 107.79}, "sites": [["Gd", "4e", 0.0284, 0.1084, 0.3624], ["Gd", "4e", 0.3483, 0.1783, 0.1545], ["Si", "4e", 0.2098, 0.5766, 0.3894], ["Si", "4e", 0.3967, 0.674, 0.085], ["O", "4e", 0.0033, 0.7217, 0.3328], ["O", "4e", 0.1619, 0.108, 0.9601], ["O", "4e", 0.2241, 0.0113, 0.5487], ["O", "4e", 0.2901, 0.6685, 0.6505], ["O", "4e", 0.2972, 0.5092, 0.2873], ["O", "4e", 0.3742, 0.0901, 0.341], ["O", "4e", 0.4074, 0.7167, 0.4683]], "relaxed_in": "r²SCAN", "starting_structure": "a measured one from the Crystallography Open Database"}, "ground_state": {"method": "r²SCAN", "program": "dft", "energy_above_hull_meV_per_atom": 12, "magnetic_order": "ferrimagnetic", "kind_of_order_is_decided_in_this_method": false}, "notes_on_the_results": {"notes": ["The anisotropy is not settled, since the spins' response to spin–orbit coupling comes out unstable. An unstable response may be the method's fault, or the calculated collinear order may be no minimum.", "The remaining notes are on the crystal's structure and ground state.", "The crystal lies 12 meV per atom above another structure of this formula, a measured one (COD 8103805) in space group P-1.", "The magnetic order is undecided, since the lowest states are too close to rank with confidence. Its opposed Gd moments are equal, as in an antiferromagnet, and it counts as ferrimagnetic only because no symmetry relates their sites."]}, "run_times": {"this_calculation": ["r²SCAN single point with force-theorem magnetic anisotropy, stopped by an error, 3 runs (44 atoms, 24 k-points, spin-polarised): 86 s to 3.0 min each on 16 vCPUs (AMD EPYC), summing to 6.3 min."]}}